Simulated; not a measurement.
{"formula": "CaIr2O6", "space_group": "Pnma", "property": "surface energy and work function", "of": {"face": "(1 1 0)", "termination": "O, with O at 0.94 Å, Ca at 1.04 Å, Ir2O at 1.42 Å and O at 1.65 Å beneath it as cut"}, "method": {"name": "r²SCAN on a slab", "program": "our DFT code"}, "notes": ["The cut isn't flat, but goes round some atoms.", "The cut breaks 11.5 Ir–O (1.93 to 1.95 Å) and 5.8 Ca–O (2.36 to 2.47 Å) bonds per nm², for the two new faces together.", "The slab is bare and stoichiometric. A learned potential (PET-OMat) chose its cut and starting positions, from which r²SCAN relaxed it.", "The values leave out spin–orbit coupling.", "The remaining notes are on the crystal's structure and ground state.", "Without a U, r²SCAN can turn an insulating oxide or halide with moments into a metal.", "The magnetic orders were compared without spin–orbit coupling, which is strong on Ir, and can change which is lowest.", "r²SCAN can give a metal moments that are too large, or that the real one lacks, and can choose the wrong order."], "caution": "Some of these results are doubtful; see the notes after them.", "structure": {"cell": {"a": 10.926, "b": 7.276, "c": 5.285}, "sites": [["Ca", "4c", 0.0454, 0.25, 0.0398], ["Ir", "8d", 0.1386, 0.5013, 0.5593], ["O", "4c", 0.1461, 0.25, 0.4345], ["O", "4c", 0.3738, 0.25, 0.1861], ["O", "8d", 0.0237, 0.5428, 0.2731], ["O", "8d", 0.2143, 0.0653, 0.8777]], "relaxed_in": "r²SCAN", "starting_structure": "a guess, made by putting other elements into another crystal's structure, and relaxing or resizing it with learned potentials", "slab": {"atoms": 72, "thickness_A": 12.1, "surface_cell": {"a": 5.28, "b": 13.13, "gamma": 90.0}}}, "values": {"surface_energy_J_per_m2": null, "work_function_eV": null}, "ground_state": {"method": "r²SCAN", "program": "our DFT code", "energy_above_hull_meV_per_atom": 4, "magnetic_order": "antiferromagnetic"}, "notes_on_the_results": {"notes": ["Those differ slightly, which adds to the error of any difference between the runs, and can by itself fail a check.", "The slab, or the cell that it's set against, may not have kept the crystal's state of spins and orbitals. So its figures are unreliable, and none is given as a value.", "The remaining notes are on the crystal's structure and ground state.", "An estimate puts this formula's other structure higher. It rests on a stored DFT result in VASP's r²SCAN, shifted by a fit to the scale of our DFT code's r²SCAN. Only the shift depends on a structure that a learned potential relaxed.", "Spin–orbit coupling takes the ground state's density of states at the Fermi level from 0.28 to 0.50 per eV per atom.", "By the formula's charges, its Ir has four 5d electrons, and in an octahedron spin–orbit coupling usually leaves such an ion with no moment (J = 0). So the real crystal may well have no moments on Ir, and no order of them. In our tests K₂OsBr₆ and Ba₂YIrO₆ kept their moments even with the coupling, though both are really non-magnetic (Warzanowski et al., doi:10.1103/PhysRevB.108.125120, 2023; and Hammerath et al., arXiv:1707.06027, 2017).", "Spin–orbit coupling takes the ground state's largest spin moment from 0.58 to 0.34 μB."], "on_the_method": {"known_error": "None applies, since it gives no value."}}, "run_times": {"this_property": ["The learned potential PET-OMat, first guess at the structure, which DFT may not use (36 atoms): 13 s on 4 vCPUs (AMD EPYC).", "The learned potential PET-OMat, screening and relaxations of candidate slabs, 5 runs: from 2.1 min (at most 96 atoms, 1 face) to 8.8 min (at most 157 atoms, 9 faces) on 16 vCPUs (AMD EPYC), summing to 22 min.", "Our DFT code, r²SCAN relaxation in a fixed cell, 3 runs (spin-polarised, cell with vacuum): from 2.2 min (36 atoms, 35 k-points, 9 steps) to 8.1 min (72 atoms, 21 k-points, 8 steps) on 16 vCPUs (AMD EPYC), summing to 17 min.", "Our DFT code, r²SCAN single point, 8 runs (spin-polarised): from 2.1 min (36 atoms, 88 k-points, cell with vacuum) to 7.5 min (72 atoms, 55 k-points, cell with vacuum) on 16 vCPUs (AMD EPYC), summing to 37 min.", "Our DFT code, r²SCAN relaxation in a fixed cell (72 atoms, 28 k-points, spin-polarised, cell with vacuum, 7 steps): 52 min on 16 vCPUs (AMD EPYC).", "Our DFT code, r²SCAN relaxation in a fixed cell (72 atoms, 21 k-points, spin-polarised, cell with vacuum, 11 steps): 2.8 h on 32 vCPUs (AMD EPYC).", "Our DFT code, r²SCAN single point with band energies (72 atoms, 55 k-points, bands at 18 k-points, spin-polarised, cell with vacuum): 5.1 min on 16 vCPUs (AMD EPYC).", "Our DFT code, r²SCAN relaxation in a fixed cell, with its SCF unconverged (72 atoms, 21 k-points, spin-polarised, cell with vacuum): 36 min on 16 vCPUs (AMD EPYC).", "Together these used 135 vCPU-hours.", "These runs were for 5 cuts of its faces together."]}}